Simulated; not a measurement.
{"formula": "P3N5", "space_group": "C2/c", "property": "surface energy and band edges", "of": {"face": "(1 0 0)", "termination": "N, with PN at 0.09 Å beneath it as cut"}, "method": {"name": "r²SCAN on a slab, with HSE06 for the band edges that are marked so", "program": "dft", "known_error": "In our tests on ten faces, ionisation energies were on average 0.4 eV off in HSE06 and 0.8 in r²SCAN, and up to 1.1 and 1.7 too low (MgO), and seven faces' affinities 0.3 and 0.4 eV off on average, and up to 0.9 and 1.2; the surface energy is untested."}, "notes": ["The band edges are the crystal's own, and leave out the face's states in the gap.", "The cut breaks 7.4 P–N (1.70 Å) bonds per nm², for the two new faces together.", "The slab is bare and stoichiometric. A learned potential (PET-OMat) chose its cut and starting positions, from which r²SCAN relaxed it, with its middle held. A reconstruction may have been missed.", "The remaining notes are on the crystal's structure and ground state.", "A measured crystal that otherwise matches it is reported with a distortion to a lower symmetry, which the calculated one lacks.", "The gap in r²SCAN is typically 20 to 30% too narrow, by our tests."], "structure": {"cell": {"a": 8.132, "b": 5.863, "c": 9.182, "beta": 115.73}, "sites": [["P", "4e", 0, 0.4825, 0.25], ["P", "8f", 0.134, 0.204, 0.0551], ["N", "4a", 0, 0, 0], ["N", "8f", 0.1315, 0.3612, 0.1914], ["N", "8f", 0.1448, 0.3554, 0.9001]], "relaxed_in": "r²SCAN", "starting_structure": "a calculated one from the Materials Project", "slab": {"atoms": 80, "thickness_A": 18.3, "surface_cell": {"a": 5.86, "b": 9.18, "gamma": 90.0}}}, "values": {"surface_energy_J_per_m2": 0.91, "ionisation_energy_eV": 6.71, "electron_affinity_eV": 2.56, "ionisation_energy_hse06_eV": 7.36, "electron_affinity_hse06_eV": 2.3, "gap_at_face_eV": 3.38, "empty_surface_states_below_conduction_bottom_eV": 0.77, "tensile_surface_stress_averaged_over_directions_N_per_m": 1.0, "outer_atoms_move_out_from_slab_middle_A": {"N": -0.23}}, "ground_state": {"method": "r²SCAN", "program": "dft", "energy_above_hull_meV_per_atom": 0, "magnetic_order": "none"}, "run_times": {"this_property": ["The learned potential PET-OMat, first guess at the structure, which DFT may not use (16 atoms): 13 s on 4 vCPUs (AMD EPYC).", "The learned potential PET-OMat, screening and relaxations of candidate slabs, 3 runs (at most 128 atoms): from 2.9 min (1 face) to 13 min (13 faces) on 16 vCPUs (Intel Xeon), summing to 19 min.", "r²SCAN relaxation in a fixed cell, 7 runs (cell with vacuum): from 17 s (48 atoms, 6 k-points, 5 steps) to 1.8 min (80 atoms, 28 k-points, 7 steps) on 16 vCPUs (AMD EPYC), summing to 4.6 min.", "r²SCAN single point, 11 runs: from 10 s (48 atoms, 12 k-points, cell with vacuum) to 1.7 min (80 atoms, 60 k-points, cell with vacuum) on 16 vCPUs (AMD EPYC), summing to 6.7 min.", "r²SCAN single point, 4 runs: from 9 s (16 atoms, 84 k-points) to 33 s (48 atoms, 6 k-points, cell with vacuum) on 4 vCPUs (AMD EPYC), summing to 72 s.", "r²SCAN single point with band energies, 2 runs (80 atoms, 12 k-points, cell with vacuum): 33 s (bands at 18 k-points) and 40 s (bands at 29 k-points) on 16 vCPUs (AMD EPYC).", "r²SCAN single point with band energies, 2 runs (16 atoms, bands at 1 k-point): 6 s (30 k-points) and 6 s (48 k-points) on 4 vCPUs (AMD EPYC).", "HSE06 single point with band energies (16 atoms, 30 k-points, bands at 2 k-points): 9 s on 16 vCPUs (AMD EPYC).", "HSE06 single point, 3 runs (48 atoms, cell with vacuum): from 34 s (6 k-points) to 58 s (12 k-points) on 16 vCPUs (AMD EPYC), summing to 2.1 min.", "Together these used 9.1 vCPU-hours.", "These runs were for 3 cuts of its faces together."]}}